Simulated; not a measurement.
{"formula": "Tl3BrF2", "space_group": "P2_1/m", "property": "spin–orbit splittings at the band edges", "method": {"name": "r²SCAN with spin–orbit coupling", "program": "dft", "known_error": "In our tests on 11 semiconductors with no atom heavier than tellurium, r²SCAN's split-off energies were typically 5% under the measured ones (in Carrier and Wei, arXiv:cond-mat/0403409), while its gaps are usually too narrow, and its spin splittings have had only one test against measurement (Sakano et al., arXiv:1205.3005)."}, "notes": ["The bands, and so the gap, were made self-consistent with spin–orbit coupling, with no atom moved.", "The crystal has an inversion, which with time reversal keeps every level twofold, so no band's spins are split.", "The ground state's gap with the coupling is from another run, whose band edges were sought in another way.", "Coordinates of k are in the reciprocal axes of the conventional cell.", "The remaining notes are on the crystal's structure and ground state.", "Without spin–orbit coupling, the gap in r²SCAN+rVV10 of a halide of Tl or Pb is typically about 10% too narrow.", "With spin–orbit coupling a gap in r²SCAN+rVV10 is usually too narrow, so it needn't be nearer the real one than the gap without."], "values": {"r²SCAN_gap_without_the_coupling_eV": 3.26, "r²SCAN_gap_with_the_coupling_eV": 3.0, "valence_top_at": "near k = (0.27, 0, −0.13)", "conduction_bottom_at": "near k = (0.29, 0, −0.06)", "valence_spin_splitting_meV": 0, "valence_spin_splitting_coefficient_α_eV_Å": 0, "conduction_spin_splitting_meV": 0, "conduction_spin_splitting_coefficient_α_eV_Å": 0}, "structure": {"cell": {"a": 6.97, "b": 6.13, "c": 7.405, "beta": 102.95}, "sites": [["Tl", "2e", 0.1098, 0.25, 0.4594], ["Tl", "2e", 0.1891, 0.25, 0.9551], ["Tl", "2e", 0.6141, 0.25, 0.7592], ["Br", "2e", 0.6291, 0.25, 0.3393], ["F", "4f", 0.0923, 0.5001, 0.2009]], "relaxed_in": "r²SCAN+rVV10", "starting_structure": "a calculated one from the Alexandria database"}, "ground_state": {"method": "r²SCAN+rVV10", "program": "dft", "energy_above_hull_meV_per_atom": 22, "magnetic_order": "none"}, "notes_on_the_results": {"notes": ["Without the coupling, neither edge is a threefold level that lies clear of the other bands, so no split-off energy is given."]}, "run_times": {"this_property": ["r²SCAN single point, 2 runs (12 atoms): 13 s (36 k-points) and 22 s (120 k-points) on 4 vCPUs (Intel Xeon).", "r²SCAN single point with band energies, 2 runs (12 atoms, 36 k-points): 7 s (bands at 68 k-points) and 17 s (bands at 92 k-points) on 16 vCPUs.", "r²SCAN single point with band energies (12 atoms, 36 k-points, bands at 41 k-points): 17 s on 4 vCPUs (Intel Xeon).", "r²SCAN+SOC single point with band energies (12 atoms, 36 k-points, with a search for the band edges over many further k-points): 11 s on 16 vCPUs (AMD EPYC).", "Together these used 13 vCPU-minutes."]}}